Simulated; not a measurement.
{"formula": "BiPO4", "space_group": "P2_1/c", "property": "point defect", "of": {"defect": "Mg on Bi's site"}, "method": {"name": "r²SCAN supercell at one k-point, searched from several starting structures in PBEsol, corrected for its size, and set against HSE06's band edges", "program": "VASP 6.6.1, with our DFT code for the band edges and the permittivity, and pydefect 0.10.1 for the correction", "known_error": "Twenty-four acceptors' levels were 0.26 eV from measured ones on average, and mostly too deep, and localised holes were up to 0.8 eV too deep; formation energies were 0.5 eV off for Schottky and Frenkel pairs, nearly all in halides, and a like calculation of neutral oxygen vacancies was 0.8 eV off."}, "notes": ["Charges from +1 to −1 were calculated, in a supercell of 72 atoms whose images lie 9.5 Å apart. There, at one mean-value k-point, away from Γ, VASP relaxed ten defect structures with PBEsol, and then, with r²SCAN, the best at each charge that the defect held. A relaxation stops, often at its first step in the second functional, once it is predicted to gain under 4 meV more in the first or 8 meV in the second, and that gain is counted. One that runs out of steps may have up to 50 meV left. The size correction (after Kumagai and Oba) uses a static permittivity of 21 to 72 by axis.", "Only the nearest neighbours are listed, so longer bonds may be left out. In such a compound of Bi, HSE06's gap may be too wide as well as too narrow, and the levels' depths err with it. The edges' error also passes into the formation energies of charged states, and of those with a shallow or localised carrier.", "The remaining notes are on the crystal's structure and ground state.", "With spin–orbit coupling a gap in r²SCAN is usually too narrow, so it needn't be nearer the real one than the gap without."], "caution": "Some of these results are doubtful; see the notes after them.", "values": {"host_band_gap_eV": 5.33, "stable_charges": [0, -1], "further_charges_may_be_stable": true, "transition_levels": [{"charges": "0/-1", "above_valence_band_eV": 1.02, "below_conduction_band_eV": 4.31, "kind": "hole localised at the defect"}], "formation_energy_with_fermi_level_at_valence_band_top_eV": {"0": 2.49, "-1": 3.51}, "formation_energy_with_fermi_level_in_mid_gap_eV": 0.84, "growth_for_these_energies": {"favours_the_defect": "most", "chemical_potentials_from_elements_at_0_K_eV": {"Mg": -6.22, "Bi": -2.95}, "in_equilibrium_with": ["O₂ gas at 1000 K and 1 bar", "solid Mg₂P₂O₇ from the Materials Project"]}, "unpaired_electrons": {"0": 1, "-1": 0}, "capture_of_a_carrier": {"charge_before": 0, "captures": "electron", "zero_phonon_line_eV": 4.31, "relaxation_energy_eV": 1.43, "mean_phonon_energy_meV": 68, "huang_rhys_factor": null, "classical_barrier_to_nonradiative_capture_eV": 1.46, "emission_peak_if_radiative_eV": 2.88, "emission_width_at_300_K_eV": 0.79}}, "structure": {"cell": {"a": 6.486, "b": 6.966, "c": 8.172, "beta": 126.43}, "sites": [["Bi", "4e", 0.1979, 0.1429, 0.2858], ["P", "4e", 0.315, 0.6623, 0.2018], ["O", "4e", 0.1418, 0.6577, 0.6233], ["O", "4e", 0.1814, 0.5067, 0.2393], ["O", "4e", 0.3542, 0.6014, 0.0376], ["O", "4e", 0.4072, 0.2042, 0.1155]], "relaxed_in": "r²SCAN", "starting_structure": "a calculated one from the Materials Project"}, "ground_state": {"method": "r²SCAN", "program": "our DFT code", "energy_above_hull_meV_per_atom": 0, "magnetic_order": "none"}, "notes_on_the_results": {"notes": ["Aligned by the mean electrostatic potential, HSE06's valence-band top lies 0.70 eV below r²SCAN's, and its conduction-band bottom 0.23 eV above r²SCAN's, whose gap is 4.40 eV with the supercell's settings. These values leave out spin–orbit coupling, which narrows the ground state's gap by 0.70 eV. Unless it is said below, a deep level stays put while those edges move, so its depth changes by that edge's shift.", "At the level (0/−1) the hole is localised on a single O (one with 1 Bi and 1 P neighbours). Its energy is taken from the orbital that it empties, in the distorted cell with that orbital filled, since r²SCAN would spread it out, and moves with the valence-band top from r²SCAN to HSE06. It isn't known whether the defect can turn positive, since no starting structure put a second hole into the first one's distortion.", "At a charge of −1, it has 5 O at 2.02 to 2.25 Å, where Bi had 8 O at 2.37 to 2.70 Å (of which 3 O are now 2.76 to 3.08 Å away), and lies 0.5 Å off the site. At a charge of 0 the defect has the localised hole. 69% of its orbital is on one O, with 21% in all on two more O nearby. The first O's bond to P, of 1.52 Å, lengthens by 0.04 Å, and its bond to Bi, of 2.27 Å, lengthens by 0.30 Å. The O moves 0.28 Å relative to those neighbours.", "At a charge of 0 the defect can capture an electron from the conduction-band bottom, which frees 4.31 eV. The atoms then move, by 5.7 amu^½ Å in mass-weighted distance, and give 1.43 eV to phonons, so the emission peaks at 2.88 eV. Of that relaxation, 0.39 eV is the correction for the cell's size, mostly for the ions' polarisation beyond it. The motion and its forces are only those within the cell. By the forces that set off that motion, the phonons' mean energy is 68 meV, and so the Huang–Rhys factor is 21. That makes the band 0.73 eV wide at half its height in the cold, and 0.79 eV at 300 K. The two states' parabolas cross 1.5 eV up, which is the classical barrier to capture without light. Any error in HSE06's gap passes into these energies. Stiff modes rule the phonons' mean energy, and far softer ones the atoms' motion, so that Huang–Rhys factor can't be trusted. The electron is taken from its band's edge, though by this method it first traps itself in this crystal, by 0.56 eV, which would lower the zero-phonon line by as much. In our tests in GaN, this method's emission peaks were 0.15 to 0.9 eV too low.", "By this method a hole also traps itself in the perfect crystal, by 0.67 eV, so no more than the rest of its depth binds it to the defect.", "With the Fermi level at the valence-band top, the formation energy is 3.94 eV at a charge of +1. By these runs that charge is never stable, and in a larger cell the defect may not keep it.", "O₂ is taken as no richer than at 1000 K and 1 bar, and all else is at 0 K. With the Fermi level less than 1.82 eV below the conduction-band bottom its energy is below zero, so it would form until it had pushed the Fermi level back.", "The remaining notes are on the crystal's structure and ground state.", "Without spin–orbit coupling, a wide gap in r²SCAN of an oxide of Bi is typically within about 10% of the measured edge of absorption."]}, "run_times": {"this_property": ["Our DFT code, r²SCAN single point (24 atoms, 36 k-points): 11 s on 4 vCPUs (AMD EPYC).", "Our DFT code, HSE06 single point with band energies (24 atoms, 3×3×3 k-mesh, bands at 4 k-points): 81 s on 16 vCPUs (Intel Xeon).", "Our DFT code, r²SCAN single point with band energies (24 atoms, 72 k-points, bands at 4 k-points): 9 s on 16 vCPUs (Intel Xeon).", "Our DFT code, r²SCAN DFPT Γ-point phonons, permittivity and Born charges with their ground state (24 atoms, 36 k-points, further k-points of its own for the field's response): 58 s on 16 vCPUs (AMD EPYC).", "pydefect, finite-size charge corrections, 18 runs: 2 to 4 s each on 4 vCPUs, summing to 49 s.", "Its runs, timed or not, include those on the perfect crystal, and any on an element, but not those behind its hull of competing phases."]}}